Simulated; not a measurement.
{"step": "SiH2Cl2* → SiH2Cl* + Cl*", "covered_by": "CH2CHCH2*, 7 in the cell, or 6.3 a nm²", "face": "CoSi₂(111)", "about": "Part of a network of reactions for the thermal atomic layer deposition of CoSi2 on itself. In rev-vdW-DF2 it had the lowest surface energy of 18 endings of 9 low-index faces that aren't polar, each in its smallest cell, at chemical potentials midway between those of the film's equilibria with its two neighbouring solids. In rev-vdW-DF2's tests of this slab with Cl, CO and an adatom, a finer k-mesh than the energies' moved an energy of adsorption by up to 0.02 eV (1.6%), a wider cell (where the site was the same) by 0.01 eV (1.2%), and more held layers by 0.09 eV (7.5%), where the percentages are of those energies' mean size.", "method": "Plane-wave PAW DFT in our DFT code. rev-vdW-DF2 made the structures and vibrations, from starts that learned potentials proposed, and r²SCAN+rVV10, optB88-vdW and RPBE are single points on those structures. optB88-vdW is close kin to rev-vdW-DF2, so their agreement shows little. RPBE has no dispersion, so it binds large fragments too weakly, to the slab and to each other. A star marks what is adsorbed. Energies are electronic, with no zero-point energy unless they say so. PET-MAD ran with D3 dispersion. The slab is Co36Si72, with its lowest 54 atoms held, in a cell of 1.12 nm² by 30 Å, with a dipole correction. Its k-mesh is 2×2 shifted for structures and 3×3 shifted for energies, which are extrapolated from a Gaussian smearing of 0.2 eV. Each energy had a search for lower electronic states. rev-vdW-DF2's also tested for a magnet, and the other methods have spin only where it found one. In a bond or a structure the slab's atoms are marked (s) and the layer's (l), and z is from the slab's highest atom under the layer alone. Atoms count as bonded within 1.22 times the sum of their covalent radii plus 0.1 Å, and hollows of different stacking aren't told apart. Wavenumbers are with the slab held still, so by the reduced mass the stretch of a bond to one of its atoms is too low, by up to about half where that atom is much the lighter. The layer is held still too, so the stretch of a heavy atom's bond to one of its light atoms can be several times too low. The layer's copies are spectators, and whatever the equation names is added to them. Every structure has that same count, which stay whole on the slab but are arranged anew, and its energy is taken against the layer alone, as its own search arranged it, which needn't be the lowest way. What is added can squeeze the spectators into the rest of a small cell, which can cost more than on a wide face at this coverage. Only a metal atom that is added, bare or in a complex, may bond to spectators, and not if one of its ligands is their like. Any other bond to one counts as another species, and so as another step. Whether such a layer would form, or last at a process's temperature, isn't tested here. Each reactant and product is at its lowest found, in a cell of its own with the whole layer. But SiH2Cl2* was sought by landing the free molecule, so a lower form may lie behind a barrier. A path may pass through such a form, and the values still count from the given one.", "the_layer_alone_in_rev-vdW-DF2": {"copies_by_their_bonds": {"C to 1 Si": 5, "C to 1 Co; C to 1 Si (×2)": 2}, "it_rebuilds_the_face": "It moves atoms of the slab by up to about 0.9 Å."}, "search": "The learned potential PET-MAD began 36 scans and 80 guesses with the bonds half made, tried tops in 144 further arrangements of the spectators, and refined the lowest. A further search put DFT's top on the clean face among the spectators. DFT tried only the lowest few paths, and a lower one may exist. Moves between sites, of the spectators too, are taken to be faster than the step.", "known_errors": ["Against 15 barriers of small molecules on Ru, Rh, Ir and NiAl, derived from measurements (three are those of functionals that match molecular beams, one of them RPBE), the mean absolute error was 0.41 eV (46% of the mean size) in rev-vdW-DF2, 0.50 (55%) in r²SCAN+rVV10, 0.35 (39%) in optB88-vdW and 0.16 (18%) in RPBE. On average rev-vdW-DF2 put the 7 from the gas 0.56 eV (77%) too low, the 5 splittings on the surface 0.29 eV (31%) too low and the 3 recombinations 0.28 eV (22%) too high. In rev-vdW-DF2, 29 differences between them of over 0.2 eV (0.87 on average) were 58% off, and 86% had the right sign. So rev-vdW-DF2 missed our pass mark (0.2 eV and 25%, with differences under 50% off and 85% right in sign). RPBE met it. Trends between faces are barely tested. No measured case had a halogen, a precursor or a large ligand, or was on Mo or a silicide.", "That check is of clean faces. Among spectators only two values were checked, water's binding among O on Ru and CO's barrier to burning among O on Rh (with 0.44 of a layer, against the measured 0.5), and the mean absolute error was 0.18 eV (20% of the mean size) in rev-vdW-DF2, 0.33 (37%) in r²SCAN+rVV10, 0.18 (21%) in optB88-vdW and 0.27 (30%) in RPBE. These are too few for a pass.", "A lower arrangement may exist. A fragment that is no step's reactant has seldom had such a start.", "Of 161 random states and tops on covered faces, a search twice as long from another seed found one lower by over 0.1 eV for 29 (18%), by 1.12 eV at most, and only a higher one for 25. It found one for 1 of the 2 that had none.", "In 14 random cases with no spin in the narrower cells, VASP's r²SCAN+rVV10 gave the saddles' heights over their two ends within 0.008 eV of this program's on average (1.0% of their mean size), and 0.04 eV at worst."], "outcome": "On the lowest proposed path DFT couldn't converge this step's saddle, so the barrier is only an estimate, which may be too high or too low. The top is no stationary point: DFT relaxed it with its reacting coordinates held where PET-MAD's path was highest, and with springs on any other bond within the adsorbate that was about to part. ", "top_above_the_reactants_eV": {"clean": {"rev-vdW-DF2": 0.79, "r²SCAN+rVV10": 0.86, "optB88-vdW": 0.88, "RPBE": 1.01}}, "top_above_the_free_molecule_eV": {"clean": {"rev-vdW-DF2": 0.44, "r²SCAN+rVV10": 0.49, "optB88-vdW": 0.43, "RPBE": 1.19}}, "top_above_the_products_eV": {"clean": {"rev-vdW-DF2": 1.54, "r²SCAN+rVV10": 1.83, "optB88-vdW": 1.47, "RPBE": 1.41}}, "reaction_energy_eV": {"covered": {"rev-vdW-DF2": 0.75, "r²SCAN+rVV10": 0.86, "optB88-vdW": 0.57, "RPBE": 1.24, "range": "0.67 eV, 78% of their mean size (0.29 eV without RPBE)", "signs": "agree"}, "clean": {"rev-vdW-DF2": -0.74, "r²SCAN+rVV10": -0.97, "optB88-vdW": -0.59, "RPBE": -0.4}}, "in_rev-vdW-DF2": {"apart": {"SiH2Cl2*": "it lies clear of the slab", "Cl*": "Cl to 1 Si", "SiH2Cl*": "Si to 1 Co and 1 Si; H to 1 Si"}, "at_the_top": {"bonds_to_the_slab_Å": {"Si2–Si(s)": [2.68], "Cl5–Si(s)": [2.58]}, "own_bonds_Å": {"Cl1–Si2": 2.19, "Si2–H3": 1.49, "Si2–H4": 1.47, "Si2–Cl5": 2.31}, "bader_charge_e": -0.33, "bader_charges_e": {"Cl1": -0.73, "Si2": 2.28, "H3": -0.62, "H4": -0.61, "Cl5": -0.66}, "work_function_eV": {"the_layer_alone": 4.17, "with_it": 4.76}, "wavenumbers_cm-1": "127i 77 98 158 180 218 224 238 345 467 789 799 828 2130 2253", "to_the_nearest_spectators_Å": ["H3–H(l) 2.09", "Cl5–H(l) 2.17", "Si2–H(l) 2.29"], "structure_Å": "Cl1 0.00 0.00 4.74; Si2 0.59 0.52 2.70; H3 -0.03 1.88 2.76; H4 2.03 0.46 3.01; Cl5 -0.45 -1.46 2.15; Si(s) 0.95 0.81 0.06; Si(s) -0.86 -2.29 -0.26; H(l) -0.80 3.82 2.65; H(l) 1.69 -1.53 1.80; H(l) -1.59 0.76 2.07"}}, "notes": ["The two faces' tops are bound in unlike ways, so their difference includes a change of path.", "In RPBE the reactant lies above the free molecule at this structure, so barriers and rates from that state mean little there."], "notes_on_the_results": {"doubts": ["SiH2Cl2*, with the layer, moves an atom of the slab by about 0.93 Å, so it doesn't simply lie on the face as that was cut.", "Cl*, with the layer, moves an atom of the slab by about 0.95 Å, so it doesn't simply lie on the face as that was cut.", "SiH2Cl*, with the layer, moves an atom of the slab by about 0.85 Å, so it doesn't simply lie on the face as that was cut."]}, "run_times": ["a search for a fragment's layers with the learned potential PET-MAD (196 atoms): 9,457 s on 16 vCPUs (AMD EPYC).", "anneals by molecular dynamics, and relaxations with a learned potential, and not DFT (164 atoms): 122 s on one shared H100.", "relaxations with a learned potential, and not DFT (164 atoms): 2 s on one shared H100.", "rev-vdW-DF2 relaxation of a slab in our DFT code, 5 runs (164 atoms): 166 to 236 s each on 16 vCPUs (AMD EPYC, Intel Xeon).", "rev-vdW-DF2 single point on a slab in our DFT code, with a search for lower electronic states, 3 runs (164 to 169 atoms): 62 to 737 s each on 16 vCPUs (AMD EPYC, Intel Xeon).", "a search for a fragment's poses with the learned potential PET-MAD (113 atoms): 356 s on 16 vCPUs (AMD EPYC).", "a search for a step's saddles with the learned potential PET-MAD, 3 runs (113 to 169 atoms): 1,212 to 6,726 s each on 16 vCPUs (AMD EPYC, Intel Xeon).", "a search for a fragment's poses among spectators with the learned potential PET-MAD (169 atoms): 1,660 s on 16 vCPUs (Intel Xeon).", "rev-vdW-DF2 search for a saddle and its ends in our DFT code, with the learned potential PET-MAD choosing the steps (169 atoms): 2,277 s on 16 vCPUs (AMD EPYC).", "r²SCAN+rVV10 single point on a slab in our DFT code, with a search for lower electronic states, 2 runs (164 to 169 atoms): 289 to 346 s each on 16 vCPUs (AMD EPYC, Intel Xeon).", "optB88-vdW single point on a slab in our DFT code, with a search for lower electronic states, 2 runs (164 to 169 atoms): 83 to 96 s each on 16 vCPUs (AMD EPYC).", "RPBE single point on a slab in our DFT code, with a search for lower electronic states, 2 runs (164 to 169 atoms): 72 to 197 s each on 16 vCPUs (AMD EPYC, Intel Xeon).", "rev-vdW-DF2 force constants of an adsorbate by finite differences in our DFT code (169 atoms): 577 s on 16 vCPUs (AMD EPYC)."]}